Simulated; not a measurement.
{"formula": "TaVSi", "space_group": "P-62m", "property": "plasma frequency and Fermi velocity", "method": {"name": "r²SCAN", "program": "The DFT code and BoltzTraP2 26.3.1", "known_error": "In our tests on 28 metals, its plasma frequencies missed the measured ones by 13% in the median and were mostly too high, most of all in the magnets Fe and FeSn, at 1.7 and 2.6 times the measured."}, "notes": ["BoltzTraP2 interpolated the bands from 140 irreducible k-points. The sums over the Fermi surface are at 300 K, without spin–orbit coupling. The plasma frequency is Drude's, unscreened. All electrons are taken to have one mean free path λ, which isn't calculated. Correlations that make electrons heavier are left out.", "These are the figures of the magnetic order that is given, and can change much with that order.", "The remaining notes are on the crystal's structure and ground state.", "r²SCAN can give a metal moments that are too large, or that the real one lacks, and can choose the wrong order."], "caution": "The crystal's structure or ground state is in some doubt; see the notes after the results.", "structure": {"cell": {"a": 6.69, "c": 3.406}, "sites": [["Ta", "3f", 0.4074, 0, 0], ["V", "3g", 0.7456, 0, 0.5], ["Si", "1a", 0, 0, 0], ["Si", "2d", "1/3", "2/3", 0.5]], "relaxed_in": "r²SCAN", "starting_structure": "a calculated one from the Alexandria database"}, "values": {"plasma_frequency_eV": 1.73, "rms_fermi_velocity_1e5_m_per_s": 2.63, "resistivity_times_mean_free_path_1e-16_ohm_m2": 47.1, "lowest_plasma_frequency_eV": 1.57, "highest_plasma_frequency_eV": 2.01, "resistivity_times_mean_free_path_along_best_axis_1e-16_ohm_m2": 37.5, "resistivity_times_mean_free_path_along_worst_axis_1e-16_ohm_m2": 53.9, "spin_polarisation_of_current_percent": -5}, "ground_state": {"method": "r²SCAN", "program": "dft", "energy_above_hull_meV_per_atom": 58, "magnetic_order": "ferromagnetic"}, "notes_on_the_results": {"notes": ["The plasma frequency is 1.57 eV in the ab plane and 2.01 along c, with a root mean square of 1.73.", "The resistivity times λ is 53.9 × 10⁻¹⁶ Ω m² in the ab plane and 37.5 along c, with a harmonic mean of 47.1.", "The mean plasma frequency is 1.19 eV for the majority spin and 1.25 eV for the minority spin, which add in squares. In these sums the two spins have 0.09 and 0.15 states per eV and atom, with root-mean-square velocities of 2.99 and 2.39 × 10⁵ m/s. With one relaxation time, the current's spin polarisation is 5%, in favour of the minority spin.", "The remaining notes are on the crystal's structure and ground state.", "The crystal lies 58 meV per atom above another structure of this formula, one from Alexandria in space group Pnma."]}, "run_times": {"this_property": ["r²SCAN single point with band energies, 3 runs (9 atoms, 960 k-points, spin-polarised): from 15 s (bands at 64 k-points) to 25 s (bands at 320 k-points) on 16 vCPUs (AMD EPYC), summing to 58 s.", "BoltzTraP2, band interpolation and Boltzmann transport, 2 runs (9 atoms, 11 bands): 5 s (64 irreducible k-points) and 5 s (140 irreducible k-points) on 4 vCPUs (AMD EPYC).", "Together these used 16 vCPU-minutes."]}}